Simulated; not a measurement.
{"formula": "K2AgEuCl6", "space_group": "R-3m", "property": "orbital make-up of the electronic states", "method": {"name": "r²SCAN+rVV10, with Löwdin's projections of the states", "program": "our DFT code", "known_error": "In our tests on 61 crystals, our DFT code and VASP agreed within 0.05 eV on a centre and 1 point on a share nine times in ten, but another choice of orbitals often changes a share by 10 to 60% of itself, and typically moves a centre by 0.1 eV, or by 0.3 for an early metal's d and 0.7 for a metal's p."}, "notes": ["Our DFT code projects the states on free atoms' orbitals, made orthogonal by Löwdin's method, and our own script averages over energy, so counts and shares are approximate.", "A shell's centre is the mean energy of the middle 80% of its filled states, over all its element's atoms, and its marks are the means around their 10% and 90% points. Its count includes its share of the bonds, so a formally empty shell has one too.", "Energies are from the Fermi level, and states are counted down to −12 eV, or −17 for K 3p, Eu 5d and Cl 3p. A shell may have gaps between its marks, so its centre is a mean and needn't be a level. Weight in a distant band can pull a mark far out, and the centre too.", "Densities of states are of both spins, and are converged to about 5%, except beside narrow peaks and in dips. Those at the Fermi level are averaged over about 0.1 eV, so beside a steep edge they take in its tail.", "The empty d shell of K isn't projected on, though those of Ca, Sr and Ba are. So the other atoms' figures take in part of that weight, and can read up to about a fifth higher than they would beside one of those three.", "The rest of the states lies in shells that aren't named, such as most elements' outer s, or in no orbital, as between the atoms. Most metals' empty p shells aren't projected on, so their neighbours' counts and shares take in part of that weight.", "The d shell of Eu is wide enough to take in part of the neighbours' states, so its weight in the filled states and at the Fermi level can be too high.", "These states are calculated without spin–orbit coupling, which would split Eu 4f.", "The remaining notes are on the crystal's structure and ground state.", "r²SCAN can make the volume of a compound of divalent Eu 5% too small. It also binds trivalent Eu too weakly, by about 0.6 eV for each Eu atom beyond its usual error, in our test against measurement."], "caution": "The crystal's structure or ground state is in some doubt; see the notes after the results.", "structure": {"cell": {"a": 7.525, "c": 18.257}, "sites": [["K", "6c", 0, 0, 0.2313], ["Ag", "3a", 0, 0, 0], ["Eu", "3b", 0, 0, 0.5], ["Cl", "18h", 0.1618, 0.8382, 0.0859]], "relaxed_in": "r²SCAN+rVV10", "starting_structure": "a calculated one from the Materials Project"}, "values": {"filled_shells": {"K 3p": {"electrons_per_atom": 6.0, "centre_eV": -13.2, "lower_mark_eV": -13.2, "upper_mark_eV": -13.2}, "Ag 4d": {"electrons_per_atom": 9.8, "centre_eV": -2.27, "lower_mark_eV": -4.0, "upper_mark_eV": -0.5}, "Eu 5d": {"electrons_per_atom": 1.7, "centre_eV": null, "lower_mark_eV": null, "upper_mark_eV": -1.8}, "Eu 4f": {"electrons_per_atom": 6.4, "centre_eV": -0.98, "lower_mark_eV": -1.8, "upper_mark_eV": -0.5}, "Cl 3p": {"electrons_per_atom": 5.5, "centre_eV": -2.5, "lower_mark_eV": -3.8, "upper_mark_eV": -1.3}}, "states_at_the_fermi_level_per_eV_per_atom": 0.34, "mean_states_per_eV_per_atom_in_ranges_from_the_fermi_level": {"−1.5 to 0 eV": 0.82, "−0.3 to 0 eV": 0.3, "0 to 0.3 eV": 0.29, "0 to 1.5 eV": 0.065}, "shares_at_the_fermi_level_percent": {"Eu 4f": 56, "Cl 3p": 25, "Ag 4d": 17, "the rest": 2}, "states_at_the_fermi_level_per_eV_per_atom_of_its_element": {"Ag 4d": 0.56, "Eu 5d": 0.015, "Eu 4f": 1.88, "Cl 3p": 0.14}}, "ground_state": {"method": "r²SCAN+rVV10", "program": "our DFT code", "energy_above_hull_meV_per_atom": 83, "magnetic_order": "ferromagnetic", "kind_of_order_is_decided_in_this_method": false}, "notes_on_the_results": {"notes": ["Part of Eu 5d lies far down, among the s bands, which pull its lower mark down to −14.7 eV, and can pull its centre too, which comes out at −5.38 eV, so neither is given as a value.", "Within 1.5 eV of the Fermi level the density of states, per eV and atom and averaged over about 0.1 eV, is highest (2.32) at the lower end of that range. Within 1.5 eV of the Fermi level it is lowest (0.000) at the upper end of that range.", "The remaining notes are on the crystal's structure and ground state.", "The crystal's relaxation began in space group Fm-3m with 10 atoms in the primitive cell, and didn't keep that symmetry.", "Its Eu has a moment of about 6 μB, which marks it as trivalent, or nearly so. The real trivalent ion has no moment in its ground state, since its orbital moment, which is left out here, cancels its spin. r²SCAN+rVV10 also puts its one empty majority-spin 4f level at or just above the Fermi level, which closes any real gap or makes it far too narrow.", "The magnetic order is undecided, since the lowest states are too close to rank with confidence.", "r²SCAN puts europium's filled 4f states too high, which often closes a gap, and then makes its magnetic order unreliable. In that functional the crystal's electrons nearly fill whole bands, so the real one may well be a semiconductor.", "r²SCAN+rVV10 can choose the wrong magnetic order in a metal."]}, "run_times": {"this_property": ["Our DFT code, r²SCAN+rVV10 single point with density of states (10 atoms, 6×6×6 k-mesh, 11×11×11 k-mesh for the density of states, spin-polarised): 85 s on 16 vCPUs (Intel Xeon)."]}}